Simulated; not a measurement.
{"material": "amorphous SiO₂/largely crystalline HfO₂ with an oxide layer of 50% Na and 50% Nb", "family": "dipole layers between amorphous silica and largely crystalline hafnia", "design": {"dopant": "Na", "codopant": "Nb", "share": 50}, "added_cations_1e14_per_cm2": {"Na": 3.63, "Nb": 3.63}, "method": "Learned potentials made this structure. NEP89 quenched the two films, and PET-MAD relaxed them, and then, with every mass set to 25 u, melted the middle of the stack at 5000 K, held it at 3200 K for 4.5 ps, cooled it to 1400 K in 9 ps and then to 100 K, and relaxed it. r²SCAN at 500 eV (PAW, Γ point, dipole correction) then relaxed it for up to 12 steps, towards 0.12 eV/Å. Atoms tagged 0 stayed where the potentials put them, and those tagged 2 moved as one body. The undoped stacks' and crystalline oxides' values were calculated beforehand in the DFT code, with the same PAW files. A threshold shift is the vacuum step of a blank, which is the same stack with a layer of HfO₂, less this stack's.", "check_against_measurements": "This method missed its check: for six elements, differences between mean shifts were 0.32 V off, where 0.25 was allowed and predicting no change gives 0.44. That supports a large change's direction, and not its size. The other quantities are unchecked. No measured shift was compared for Na. No measured shift was compared for Nb.", "limits": "There is no silicon channel, gate metal or fixed charge, and the layer was put at the interface by hand. The potentials have no explicit long-range electrostatics. PET-MAD's energies favour large dipoles more than r²SCAN's do, so it probably exaggerates differences between layers. The slab's free faces can set its gap. The melt's height is fixed by an assumed volume for each oxide, which the added thickness mostly repeats.", "note": "This is one small glass. Its step scatters from glass to glass by 0.6 to 1.2 V, depending on the layer, so only the mean of many is a prediction. A state's shares are as the DFT code divides it among the atoms, and another division would give other shares.", "zero_of_the_shifts": "The blank only adds HfO₂ to HfO₂, which should shift nothing, yet its vacuum step lies 0.26 ± 0.05 V from that of the stack with no layer, for an unknown cause. So the zero of these shifts is unsure by about that much, and those from the blank were mostly more negative than the measured ones.", "threshold_shift_of_all_cells_V": {"mean": -1.181, "standard_error": 0.086, "cells": 126, "mean_from_the_stack_with_no_layer": -0.92}, "r2SCAN": {"vacuum_step_hafnia_less_silica_eV": -0.18, "slab_gap_eV": 3.266, "highest_filled_state_shares": {"Si": 0.05, "O": 0.94, "Hf": 0.0, "Nb": 0.0, "Na": 0.01}, "lowest_empty_state_shares": {"Si": 0.0, "O": 0.33, "Hf": 0.07, "Nb": 0.6, "Na": 0.0}, "threshold_shift_V": -0.441, "largest_force_left_eV_per_angstrom": 0.112, "dopants": {"Na": {"effective_coordination_number": 3.66, "oxygen_bond_angstrom": 2.345, "share_of_its_oxygens_on_Si": 0.65, "share_of_its_oxygens_on_Hf": 0.29}, "Nb": {"effective_coordination_number": 4.79, "oxygen_bond_angstrom": 1.927, "share_of_its_oxygens_on_Si": 0.3, "share_of_its_oxygens_on_Hf": 0.65}}, "Si_O_Si_bridges": 43, "oxygens_on_one_Si": 10, "O_O_bonds": 0}, "structure_from_the_learned_potentials": {"cell_angstrom": [10.5, 10.5, 29.0], "elements": "Si O O Si Si O O O O Si O O O Si O Si O Si O O O O Si O Si Si Si Si O O Si O O O Si Si Si Si O O O O Si O O O Si O O O O O O O O Si O O O O O O O O O Si O Si O Si O Si O O O Hf O O Hf O Hf Hf Hf O O Hf Hf O Hf O O O Hf O Hf O O O O O Hf Hf O O Hf O Hf O O O O O O Hf Hf O O Hf O O O O O Hf O Hf O O O Hf O Hf O O O Hf Hf O O Hf O O O O O O Nb O Nb O Nb O Na O Na Nb O Na O O O O O Na", "tags": "01111010111010101101110001110011001101001000010100111111110111100010000121221121212121122221121111212221221111211112212212112222221221121211212111111111111111111111", "positions_angstrom": [[6.169, 8.598, 8.548], [0.25, 1.125, 12.112], [9.57, 3.263, 9.654], [9.166, 0.919, 11.829], [8.048, 3.642, 12.886], [3.147, 6.063, 6.789], [2.534, 5.358, 11.331], [7.966, 6.501, 6.046], [5.496, 7.978, 9.897], [8.145, 8.501, 12.455], [8.264, 2.062, 12.517], [3.481, 0.656, 8.209], [6.525, 4.027, 12.741], [1.668, 5.991, 7.479], [8.628, 10.053, 12.442], [1.436, 3.488, 6.18], [1.89, 9.725, 12.866], [1.684, 0.822, 12.833], [7.749, 8.847, 8.74], [2.883, 8.076, 16.244], [4.916, 1.221, 10.23], [1.444, 7.771, 11.215], [9.06, 3.06, 6.526], [9.16, 4.525, 7.17], [2.323, 1.757, 8.396], [9.266, 4.725, 10.387], [5.06, 4.623, 12.413], [1.568, 6.239, 10.518], [2.502, 4.258, 5.167], [5.231, 5.897, 5.389], [8.338, 7.326, 9.593], [9.085, 4.411, 11.951], [0.892, 1.212, 8.918], [1.892, 6.64, 8.959], [5.286, 7.67, 11.503], [9.682, 4.488, 15.337], [6.396, 6.218, 6.533], [2.378, 8.203, 12.502], [6.425, 4.864, 7.47], [9.197, 1.808, 7.559], [6.549, 8.38, 12.22], [5.918, 7.503, 7.389], [6.14, 3.351, 6.893], [2.119, 2.193, 6.844], [5.834, 2.175, 7.963], [2.853, 2.743, 9.556], [3.899, 4.96, 5.816], [3.919, 8.347, 12.012], [10.445, 3.09, 5.585], [4.702, 3.563, 6.144], [2.163, 7.197, 13.728], [2.857, 1.531, 11.945], [0.064, 5.64, 10.342], [8.418, 4.05, 14.386], [5.279, 6.093, 11.803], [3.778, 2.258, 10.82], [4.5, 3.531, 11.384], [9.15, 0.763, 10.163], [7.493, 2.953, 6.011], [4.166, 4.499, 13.79], [7.954, 5.741, 10.077], [8.854, 7.982, 10.999], [1.665, 1.514, 14.289], [9.209, 6.753, 8.377], [0.376, 6.528, 6.558], [5.028, 0.92, 8.627], [8.527, 7.899, 13.88], [9.854, 1.72, 9.041], [5.696, 10.062, 8.127], [9.309, 6.097, 6.929], [1.32, 4.409, 7.54], [4.382, 5.201, 15.278], [7.521, 10.136, 22.015], [4.131, 9.1, 18.361], [2.267, 2.4, 23.781], [5.771, 3.772, 22.306], [5.45, 4.346, 16.154], [2.942, 5.294, 16.097], [4.023, 6.355, 23.408], [2.323, 8.763, 20.1], [2.271, 3.77, 22.308], [5.816, 0.036, 18.12], [9.27, 9.022, 22.308], [9.22, 1.027, 19.889], [5.774, 5.21, 23.832], [7.498, 2.214, 19.692], [0.569, 7.556, 19.41], [7.519, 7.61, 21.824], [0.523, 6.357, 23.408], [0.518, 7.609, 21.824], [9.271, 7.652, 23.781], [5.782, 8.228, 20.286], [4.949, 8.006, 16.442], [5.773, 10.46, 23.831], [2.165, 4.803, 18.156], [7.52, 1.088, 17.916], [9.566, 6.297, 19.866], [9.167, 3.548, 20.166], [2.268, 7.65, 23.783], [7.267, 9.25, 18.61], [2.27, 9.021, 22.31], [7.523, 6.357, 23.408], [4.016, 7.609, 21.825], [9.202, 7.912, 17.839], [0.521, 1.108, 23.406], [0.521, 10.135, 22.018], [0.382, 2.304, 19.676], [4.78, 6.589, 18.053], [4.045, 1.159, 18.051], [2.359, 6.224, 19.641], [0.517, 2.358, 21.822], [0.479, 5.235, 14.787], [9.034, 5.362, 16.524], [9.049, 4.936, 18.497], [7.738, 7.666, 19.724], [9.271, 10.46, 23.832], [4.014, 2.358, 21.822], [5.806, 4.733, 18.118], [0.523, 4.886, 22.019], [2.272, 10.459, 23.832], [2.196, 3.466, 20.125], [5.768, 2.402, 23.777], [2.131, 0.181, 16.571], [3.964, 7.536, 19.733], [2.274, 5.209, 23.833], [4.021, 1.108, 23.406], [9.268, 2.402, 23.777], [4.021, 4.885, 22.018], [5.769, 7.651, 23.78], [9.271, 3.772, 22.306], [7.232, 5.956, 18.876], [7.522, 1.108, 23.405], [4.02, 10.134, 22.018], [0.042, 1.281, 17.786], [7.523, 3.573, 18.096], [5.77, 9.022, 22.307], [4.01, 2.362, 19.706], [7.516, 2.361, 21.821], [5.791, 3.63, 20.099], [9.18, 10.121, 18.33], [9.272, 5.21, 23.832], [9.398, 8.872, 20.167], [7.522, 4.887, 22.016], [0.361, 3.919, 18.368], [4.852, 6.701, 14.957], [0.719, 9.344, 18.307], [1.028, 1.778, 16.18], [5.759, 1.091, 19.916], [2.459, 10.174, 18.352], [2.207, 2.932, 16.772], [8.68, 8.15, 15.923], [5.399, 9.966, 16.226], [4.023, 1.454, 15.762], [8.791, 9.957, 16.203], [0.277, 9.344, 10.145], [1.589, 6.922, 15.601], [2.125, 0.993, 19.661], [7.935, 2.11, 16.004], [0.12, 7.961, 15.513], [10.048, 2.928, 15.737], [1.03, 6.444, 17.569], [6.955, 7.608, 16.28], [3.996, 3.932, 18.416], [1.859, 4.528, 13.197]]}, "structure_after_r2SCAN": {"cell_angstrom": [10.5, 10.5, 29.0], "elements": "Si O O Si Si O O O O Si O O O Si O Si O Si O O O O Si O Si Si Si Si O O Si O O O Si Si Si Si O O O O Si O O O Si O O O O O O O O Si O O O O O O O O O Si O Si O Si O Si O O O Hf O O Hf O Hf Hf Hf O O Hf Hf O Hf O O O Hf O Hf O O O O O Hf Hf O O Hf O Hf O O O O O O Hf Hf O O Hf O O O O O Hf O Hf O O O Hf O Hf O O O Hf Hf O O Hf O O O O O O Nb O Nb O Nb O Na O Na Nb O Na O O O O O Na", "tags": "01111010111010101101110001110011001101001000010100111111110111100010000121221121212121122221121111212221221111211112212212112222221221121211212111111111111111111111", "positions_angstrom": [[6.169, 8.598, 8.548], [0.32, 1.045, 12.084], [9.577, 3.273, 9.62], [9.223, 0.896, 11.84], [8.204, 3.65, 12.898], [3.147, 6.063, 6.789], [2.556, 5.239, 11.263], [7.966, 6.501, 6.046], [5.584, 7.935, 9.905], [8.272, 8.462, 12.448], [8.383, 2.058, 12.568], [3.481, 0.656, 8.209], [6.677, 4.025, 12.731], [1.668, 5.991, 7.479], [8.665, 10.04, 12.446], [1.436, 3.488, 6.18], [2.01, 9.702, 12.798], [1.776, 0.792, 12.775], [7.749, 8.847, 8.74], [3.17, 8.073, 16.223], [4.948, 1.213, 10.22], [1.552, 7.705, 11.242], [9.06, 3.06, 6.526], [9.16, 4.525, 7.17], [2.323, 1.757, 8.396], [9.297, 4.74, 10.362], [5.209, 4.586, 12.389], [1.6, 6.194, 10.512], [2.502, 4.258, 5.167], [5.231, 5.897, 5.389], [8.36, 7.348, 9.592], [9.2, 4.397, 11.922], [0.892, 1.212, 8.918], [1.892, 6.64, 8.959], [5.398, 7.634, 11.507], [9.959, 4.499, 15.276], [6.396, 6.218, 6.533], [2.519, 8.176, 12.483], [6.425, 4.864, 7.47], [9.197, 1.808, 7.559], [6.672, 8.297, 12.24], [5.918, 7.503, 7.389], [6.14, 3.351, 6.893], [2.119, 2.193, 6.844], [5.834, 2.175, 7.963], [2.912, 2.769, 9.508], [3.899, 4.96, 5.816], [4.048, 8.362, 11.969], [10.445, 3.09, 5.585], [4.702, 3.563, 6.144], [2.426, 7.178, 13.716], [2.889, 1.539, 11.857], [0.086, 5.658, 10.294], [8.646, 4.081, 14.368], [5.349, 6.051, 11.761], [3.83, 2.282, 10.776], [4.627, 3.508, 11.363], [9.16, 0.774, 10.175], [7.493, 2.953, 6.011], [4.348, 4.446, 13.774], [7.978, 5.765, 10.099], [8.949, 8.004, 10.965], [1.842, 1.486, 14.215], [9.209, 6.753, 8.377], [0.376, 6.528, 6.558], [5.028, 0.92, 8.627], [8.77, 7.83, 13.814], [9.854, 1.72, 9.041], [5.696, 10.062, 8.127], [9.309, 6.097, 6.929], [1.32, 4.409, 7.54], [4.666, 5.175, 15.228], [7.902, 10.092, 21.922], [4.504, 9.07, 18.277], [2.648, 2.356, 23.687], [6.153, 3.728, 22.212], [5.79, 4.358, 16.064], [3.253, 5.283, 16.074], [4.404, 6.312, 23.315], [2.708, 8.755, 20.007], [2.652, 3.726, 22.214], [6.191, 0.015, 18.002], [9.652, 8.978, 22.214], [9.572, 0.991, 19.808], [6.155, 5.166, 23.738], [7.862, 2.185, 19.597], [0.93, 7.534, 19.37], [7.901, 7.566, 21.73], [0.904, 6.313, 23.315], [0.899, 7.565, 21.73], [9.652, 7.608, 23.688], [6.15, 8.201, 20.192], [5.257, 7.955, 16.363], [6.154, 10.416, 23.737], [2.524, 4.761, 18.112], [7.873, 1.077, 17.814], [9.927, 6.276, 19.8], [9.529, 3.519, 20.074], [2.649, 7.606, 23.69], [7.631, 9.253, 18.558], [2.651, 8.977, 22.216], [7.904, 6.313, 23.314], [4.397, 7.565, 21.731], [9.514, 7.868, 17.77], [0.902, 1.064, 23.312], [0.902, 10.091, 21.924], [0.735, 2.266, 19.592], [5.124, 6.547, 17.975], [4.394, 1.109, 17.938], [2.723, 6.213, 19.556], [0.898, 2.315, 21.728], [0.748, 5.245, 14.716], [9.335, 5.392, 16.46], [9.416, 4.922, 18.436], [8.095, 7.64, 19.637], [9.652, 10.416, 23.738], [4.396, 2.315, 21.729], [6.173, 4.71, 18.036], [0.904, 4.842, 21.925], [2.653, 10.415, 23.738], [2.562, 3.435, 20.019], [6.15, 2.358, 23.683], [2.419, 0.167, 16.484], [4.338, 7.518, 19.647], [2.655, 5.165, 23.739], [4.403, 1.064, 23.313], [9.649, 2.358, 23.684], [4.402, 4.841, 21.924], [6.15, 7.607, 23.686], [9.652, 3.729, 22.212], [7.588, 5.926, 18.813], [7.903, 1.064, 23.311], [4.402, 10.091, 21.924], [0.361, 1.257, 17.71], [7.893, 3.556, 17.997], [6.152, 8.979, 22.214], [4.376, 2.314, 19.599], [7.898, 2.317, 21.727], [6.161, 3.598, 20.002], [9.531, 10.088, 18.242], [9.653, 5.166, 23.738], [9.771, 8.838, 20.079], [7.903, 4.844, 21.922], [0.714, 3.879, 18.282], [5.126, 6.67, 14.857], [1.064, 9.303, 18.237], [1.315, 1.781, 16.12], [6.115, 1.062, 19.799], [2.816, 10.134, 18.245], [2.547, 2.892, 16.682], [8.98, 8.08, 15.881], [5.729, 9.901, 16.117], [4.294, 1.126, 15.559], [9.084, 9.893, 16.137], [0.365, 9.341, 10.258], [1.867, 6.907, 15.602], [2.474, 0.961, 19.546], [8.155, 2.246, 15.97], [0.417, 7.964, 15.447], [10.336, 2.947, 15.676], [1.327, 6.398, 17.515], [7.248, 7.548, 16.256], [4.364, 3.891, 18.326], [2.095, 4.448, 13.2]]}, "run_times": ["melt and quench of 2 cells with the learned potential PET-MAD, 64 runs (164 atoms): 2,143 to 8,063 s each on 4 vCPUs (AMD EPYC, Intel Xeon).", "r²SCAN relaxation, 127 runs (164 atoms): 98 to 1,112 s each on 16 vCPUs (AMD EPYC, Intel Xeon).", "HSE06 single point, 3 runs (164 atoms): 463 to 929 s each on 16 vCPUs (AMD EPYC, Intel Xeon)."]}